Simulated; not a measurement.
{"series": "In adatoms on metals' bcc (211) faces", "what_changes": "the substrate's metal", "about": "These values are gathered from the members' own records, and the series may have further members that aren't given here. A pair of members is compared in the methods that have both. The methods disagree on it if two put it in opposite orders, each by more than any stated margin, and it's otherwise too close to tell if one is within that margin. Signs are counted likewise. A percentage is null where the mean size is within the margin. Agreement between methods doesn't show that they're right.", "quantities": [{"quantity": "barrier for hopping, in the easiest direction, in eV", "methods_and_checks": ["Plane-wave PAW in the DFT code. Sites and paths were searched on a learned potential that was corrected to each member's first method, and were converged in every semilocal one, while any hybrid's values are single points. A barrier for hopping is the highest saddle on the lowest route that was found from the adatom's lowest site to a copy of it, less that site's energy. On flat faces, mostly of metals, r²SCAN+rVV10's barriers have a median error of 26% against 87 measurements, which misses our mark of 20%."], "members": [{"member": "Mo(211)", "note": "Its own record lists a doubt.", "r²SCAN+rVV10": 0.279, "PBEsol": 0.273, "RPBE": 0.215}, {"member": "W(211)", "note": "Its own record lists a doubt.", "PBEsol": 0.265, "r²SCAN+rVV10": 0.269, "RPBE": 0.196}], "agreement": {"margin": 0.02, "all methods": {"on_each_member's_sign": {"agree": 2, "disagree": 0}, "on_each_pair's_order": {"agree": 0, "disagree": 0, "too_close_to_tell": 1}}, "PBEsol against r²SCAN+rVV10": {"on_each_member's_sign": {"agree": 2, "disagree": 0}, "on_each_pair's_order": {"agree": 0, "disagree": 0, "too_close_to_tell": 1}, "mean_difference": -0.005, "mean_absolute_difference_as_percent_of_the_mean_size": 1.8, "mean_absolute_difference_in_changes_between_members_as_percent_of_their_mean_size": null}, "RPBE against r²SCAN+rVV10": {"on_each_member's_sign": {"agree": 2, "disagree": 0}, "on_each_pair's_order": {"agree": 0, "disagree": 0, "too_close_to_tell": 1}, "mean_difference": -0.0685, "mean_absolute_difference_as_percent_of_the_mean_size": 25.0, "mean_absolute_difference_in_changes_between_members_as_percent_of_their_mean_size": null}}}, {"quantity": "barrier for hopping, in any other direction, in eV", "methods_and_checks": ["Plane-wave PAW in the DFT code. Sites and paths were searched on a learned potential that was corrected to each member's first method, and were converged in every semilocal one, while any hybrid's values are single points. A barrier for hopping is the highest saddle on the lowest route that was found from the adatom's lowest site to a copy of it, less that site's energy. On flat faces, mostly of metals, r²SCAN+rVV10's barriers have a median error of 26% against 87 measurements, which misses our mark of 20%."], "members": [{"member": "Mo(211)", "note": "Its own record lists a doubt.", "r²SCAN+rVV10": 1.361, "PBEsol": 1.33, "RPBE": 1.029}, {"member": "W(211)", "note": "Its own record lists a doubt.", "PBEsol": 1.237, "r²SCAN+rVV10": 1.26, "RPBE": 0.927}], "agreement": {"margin": 0.02, "all methods": {"on_each_member's_sign": {"agree": 2, "disagree": 0}, "on_each_pair's_order": {"agree": 1, "disagree": 0}}, "PBEsol against r²SCAN+rVV10": {"on_each_member's_sign": {"agree": 2, "disagree": 0}, "on_each_pair's_order": {"agree": 1, "disagree": 0}, "mean_difference": -0.027, "mean_absolute_difference_as_percent_of_the_mean_size": 2.1, "mean_absolute_difference_in_changes_between_members_as_percent_of_their_mean_size": 7.9}, "RPBE against r²SCAN+rVV10": {"on_each_member's_sign": {"agree": 2, "disagree": 0}, "on_each_pair's_order": {"agree": 1, "disagree": 0}, "mean_difference": -0.333, "mean_absolute_difference_as_percent_of_the_mean_size": 25.4, "mean_absolute_difference_in_changes_between_members_as_percent_of_their_mean_size": 1.0}}}, {"quantity": "adsorption energy, in eV", "methods_and_checks": ["Plane-wave PAW in the DFT code. Sites and paths were searched on a learned potential that was corrected to each member's first method, and were converged in every semilocal one, while any hybrid's values are single points. An adsorption energy is from the clean slab and the free atom, and is negative where the atom binds. Against 26 measured adsorption energies of metal atoms, nearly all on metals, r²SCAN+rVV10's median error is 26% (0.53 eV; always guessing the measured median gives 15%), and it binds too strongly in 21. That misses our mark of 10%."], "members": [{"member": "Mo(211)", "note": "Its own record lists a doubt.", "r²SCAN+rVV10": -3.963, "PBEsol": -3.945, "RPBE": -3.022}, {"member": "W(211)", "note": "Its own record lists a doubt.", "PBEsol": -4.019, "r²SCAN+rVV10": -4.062, "RPBE": -3.099}], "agreement": {"margin": 0.02, "all methods": {"on_each_member's_sign": {"agree": 2, "disagree": 0}, "on_each_pair's_order": {"agree": 1, "disagree": 0}}, "PBEsol against r²SCAN+rVV10": {"on_each_member's_sign": {"agree": 2, "disagree": 0}, "on_each_pair's_order": {"agree": 1, "disagree": 0}, "mean_difference": 0.0305, "mean_absolute_difference_as_percent_of_the_mean_size": 0.8, "mean_absolute_difference_in_changes_between_members_as_percent_of_their_mean_size": 25.3}, "RPBE against r²SCAN+rVV10": {"on_each_member's_sign": {"agree": 2, "disagree": 0}, "on_each_pair's_order": {"agree": 1, "disagree": 0}, "mean_difference": 0.952, "mean_absolute_difference_as_percent_of_the_mean_size": 23.7, "mean_absolute_difference_in_changes_between_members_as_percent_of_their_mean_size": 22.2}}}]}